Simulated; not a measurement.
{"formula": "Ce6CO5", "space_group": "C2/m", "property": "Bader charges", "method": {"name": "r²SCAN, with Bader's analysis of the density", "program": "our DFT code", "known_error": "In our tests on over 100 crystals, our DFT code's and VASP's mean charges of an element differed by 0.01 e in the median, and by about 0.3 e at most, in perchlorates, where our DFT code's match a calculation with all the electrons."}, "notes": ["A Bader charge is not an oxidation state: in a salt it's usually smaller, and in an alloy it also counts how the atoms share the space.", "Our own script averages the atoms' charges, and gives any maximum of the density on a bond between two like atoms of a non-metal or metalloid to those atoms.", "Electrons between the atoms, as in an electride, count as an atom's unless the density has a maximum there.", "The remaining notes are on the crystal's structure and ground state.", "r²SCAN leaves the 4f electron of trivalent Ce at the Fermi level, which can make an insulator a metal. A partly filled 4f shell has several states in r²SCAN, and a calculation can end in one that is up to 0.1 eV per atom above the lowest.", "Without a U, r²SCAN can turn an insulating oxide or halide with moments into a metal.", "r²SCAN can give a metal moments that are too large, or that the real one lacks, and can choose the wrong order."], "caution": "The crystal's structure or ground state is in some doubt; see the notes after the results.", "values": {"mean_charges_e": {"Ce": 1.54, "C": -2.02, "O": -1.44}, "mean_basin_volumes_Å3": {"Ce": 19.4, "C": 16.3, "O": 12.4}}, "structure": {"cell": {"a": 6.197, "b": 10.747, "c": 6.202, "beta": 109.59}, "sites": [["Ce", "4i", 0.2508, 0, 0.7513], ["Ce", "8j", 0.2501, 0.3336, 0.7495], ["C", "2a", 0, 0, 0], ["O", "2d", 0, 0.5, 0.5], ["O", "4g", 0, 0.3325, 0], ["O", "4h", 0, 0.1607, 0.5]], "relaxed_in": "r²SCAN", "starting_structure": "a calculated one from the Alexandria database"}, "ground_state": {"method": "r²SCAN", "program": "our DFT code", "energy_above_hull_meV_per_atom": 0, "magnetic_order": "antiferromagnetic", "kind_of_order_is_decided_in_this_method": false}, "notes_on_the_results": {"notes": ["The remaining notes are on the crystal's structure and ground state.", "The magnetic order is undecided, since the lowest states are too close to rank with confidence."]}, "run_times": {"this_property": ["Our DFT code, r²SCAN single point with Bader charges (24 atoms, 256 k-points, spin-polarised): 97 s on 16 vCPUs (AMD EPYC)."]}}